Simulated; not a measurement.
{"film": "amorphous MgSiO₃", "guest": "Ti", "charge": "+3", "method": "Plane-wave PAW DFT in our DFT code, at Γ, in fixed periodic cells with one added atom of the guest. Many starts were proposed by a learned potential, and r²SCAN found every structure here, with a cutoff of 330 eV, coarse grids and a held total spin. Energies are single points at those structures, with a free spin and the program's search for lower electronic states, in r²SCAN, r²SCAN+rVV10 and PBEsol at 570 eV, and in HSE06 and DD-PBE0 at 510 eV. (The cutoffs are smooth, and the program's warnings quote their upper ends, 10% higher.) Another method may prefer another site, spin or path than r²SCAN's. DD-PBE0 is PBE0 with 1/ε∞ of exact exchange, here 0.4. A full shell with a wide gap was tested for a magnetic state only in r²SCAN. There is no spin–orbit coupling, and no thermal or zero-point term. A cell's highest filled and lowest empty Kohn–Sham levels are given where they lie at the guest, shifted for its images, which can put them outside the gap.", "cells": "The film is modelled by 5 periodic cells, with no surface, which were chosen from 8 for a low energy and a wide gap. They were quenched from the melt, with springs to keep hot anions from pairing: 5 by the learned potential NEP89, under 1 GPa, at a median of about 9 K/ps. The learned potential PET-MAD-S 1.6 then annealed each briefly and kept whichever of 210 or more local disturbances lowered it, and r²SCAN+rVV10 relaxed it to zero stress. This record uses 2 of them.", "check_against_measurements": "This film and charge haven't been checked. In the method's main check, which it missed, singly charged ions' barriers in SiO₂ and As₂Se₃ were about a quarter too low. Six looser comparisons were from 56% too low to 31% too high, and four disputed or doubtful measurements were missed by factors of 2 to 9.", "known_errors": "Cells' barriers scatter by a median 21% of their mean. A missed chain leaves a barrier too high, and a missed site too low. Searched twice as hard from another seed, 11 barriers under 2.8 eV moved by a mean of 7% (37% at worst). Higher ones are usually too high: 11 moved by a mean of 12% (39% at worst), mostly downwards. The RPA, at r²SCAN's structures, differed from 113 full shells' barriers by a mean of 4%, and VASP's r²SCAN from 14 barriers by 1%. In cells four times as large, 9 barriers at charge +1 moved by a mean of 1.4%, and 3 other saddles weren't found again. Real films have rarer and deeper traps, and other defects, than a few small cells do.", "film_alone": {"atoms_in_a_cell": {"Mg": 22, "O": 66, "Si": 22}, "density_g_per_cm3": 2.81, "r²SCAN_permittivity_at_Γ_as_a_median_of_three_cells": {"static": 7.14, "optical": 2.53}, "gap_at_Γ_eV": {"r²SCAN": 4.49, "r²SCAN+rVV10": 4.39, "PBEsol": 3.8, "HSE06": 5.57, "DD-PBE0": 7.84}}, "definitions": "A cell's barrier is the highest top on the lowest chain of hops found that takes the guest from its lowest site to a site at least 10 Å away, and counts from the lowest site. The search, in r²SCAN, pulled the guest from the low sites in many directions, ran elastic bands between some of them, converged the saddles that mattered, and relaxed to both sides of each. The other methods were run only at the first site and r²SCAN's one or two highest tops, so they can miss their own highest. It's that atom's own barrier, with no field and no other defect. The charge is the whole cell's, and the barrier has no correction for its images. The film's strain energy is that of its atoms as they stand, with the guest taken away, over the untouched film. Its lasting change compares the last site with the first, each emptied and relaxed. Two of the film's atoms count as bonded up to 0.33 Å over their covalent radii's sum, unless both are Si, Ge, B or P and they share two or more N, O or C neighbours. A bond is listed as broken or made only if their distance also changes by over 0.5 Å, and a metal's contacts with metals, Si or Ge aren't listed.", "this_charge's_mean_energy_over_the_stablest_at_mid-gap_eV": {"r²SCAN": 0.0, "HSE06": 0.0}, "mean_barrier_eV": {"r²SCAN": 3.86, "r²SCAN+rVV10": 3.84, "PBEsol": 3.62, "HSE06": 3.9, "DD-PBE0": 4.06}, "methods_spread_percent_of_r²SCAN's": 11, "methods_agree_on_the_cells'_order": true, "rates": {"about": "log₁₀ of the rate a second of such a move, from each method's mean barrier, with an assumed prefactor of 10¹³ a second, no field, and the film and the charge unchanged. An error of 0.2 eV is 1.5 powers of ten at 400 °C.", "100 °C": {"r²SCAN": -39.1, "r²SCAN+rVV10": -38.9, "PBEsol": -35.9, "HSE06": -39.7, "DD-PBE0": -41.8, "r²SCAN's_slowest_and_fastest_cells": [-41.9, -36.2]}, "400 °C": {"r²SCAN": -15.9, "r²SCAN+rVV10": -15.7, "PBEsol": -14.1, "HSE06": -16.2, "DD-PBE0": -17.4, "r²SCAN's_slowest_and_fastest_cells": [-17.4, -14.3]}}, "by_cell": {"cell 1": {"search": "5 paths that a learned potential proposed, 333 pulls and 15 bands met 162 sites and 30 converged saddles, in 15,715 force calls, of which the last 4,895 gained little or nothing.", "barrier_eV": {"r²SCAN": 3.64, "r²SCAN+rVV10": 3.63, "PBEsol": 3.43, "HSE06": 3.62, "DD-PBE0": 3.64}, "r²SCAN": {"lowest_site": {"film's_bonds_changed": {"broken": {"Mg–O": 6}, "made": {"Mg–O": 6}}, "neighbours_Å": "O 1.90, O 1.93, O 1.98, O 2.00, O 2.40", "guest's_Bader_charge_e": 2.03, "cell's_moment_μB": 1.0, "guest's_Hirshfeld_moment_μB": 0.88, "highest_filled_level": {"over_the_film's_valence_edge_eV": 0.88, "share_on_the_guest": 0.8}, "lowest_empty_level": {"over_the_film's_valence_edge_eV": 2.32, "share_on_the_guest": 0.77}, "film's_strain_energy_eV": 6.68, "atoms_within_3.6_Å_of_the_guest_xyz": "O -1.74 -0.54 0.53; O 0.70 -1.05 1.46; O 1.55 -0.53 -1.12; O -0.54 1.93 0.07; O -1.22 0.61 -1.98; Si -1.29 2.14 -1.37; Si -0.08 -2.34 2.08; Mg 0.06 -0.28 -3.23; Si 2.79 -1.55 -0.75; Si -3.04 0.13 1.23; O -2.24 -2.17 -1.62; Mg -0.90 2.91 1.76"}, "highest_top": {"distance_from_the_lowest_site_Å": 2.1, "film's_bonds_changed_since_then": {"broken": {"Mg–O": 4, "Si–O": 1}, "made": {"Mg–O": 8, "Si–O": 1}}, "neighbours_Å": "O 1.97, O 2.00, O 2.04, O 2.17, O 2.38, O 2.67", "guest's_Bader_charge_e": 1.99, "cell's_moment_μB": 1.0, "guest's_Hirshfeld_moment_μB": 0.91, "highest_filled_level": {"over_the_film's_valence_edge_eV": -0.2, "share_on_the_guest": 0.82}, "lowest_empty_level": {"over_the_film's_valence_edge_eV": 0.98, "share_on_the_guest": 0.8}, "film's_strain_energy_eV": 5.97, "atoms_within_3.6_Å_of_the_guest_xyz": "O 0.28 -1.94 -0.21; O -1.57 0.62 1.07; O 1.87 0.57 -0.59; O -0.04 -0.12 -2.17; O -2.10 -0.77 -0.83; Si -2.53 0.71 -0.29; O -1.58 1.75 -1.26; Mg 1.71 -1.18 -1.93; Mg -1.91 -2.11 0.73; Si -0.85 1.20 -2.66; Si 2.89 0.92 0.68; O 0.89 -0.21 2.99; Mg -1.23 -1.79 -2.35; O 2.07 1.88 1.64; Si 1.51 -3.00 0.13; O 0.02 3.34 1.04; Mg -0.13 3.37 -0.92; O -0.74 -2.61 2.22; O 3.13 -0.46 1.54"}, "hops": [{"top_eV": 3.64, "neighbours_at_the_top_Å": "O 1.97, O 2.00, O 2.04, O 2.17, O 2.38, O 2.67", "next_site_eV": 2.9, "neighbours_there_Å": "O 2.01, O 2.02, O 2.12, O 2.21, O 2.33, O 2.36, O 2.42", "guest_moves_Å": 2.3, "film's_largest_move_Å": 3.1, "lesser_sites_passed": 2}, {"top_eV": 3.58, "neighbours_at_the_top_Å": "O 1.92, O 2.15, O 2.15, O 2.15, O 2.15, O 2.24", "next_site_eV": 1.41, "neighbours_there_Å": "O 1.92, O 1.96, O 2.03, O 2.13, O 2.27, O 2.84", "guest_moves_Å": 3.0, "film's_largest_move_Å": 3.1, "lesser_sites_passed": 2}, {"top_eV": 3.11, "neighbours_at_the_top_Å": "O 1.99, O 2.03, O 2.07, O 2.08, O 2.25, O 2.54", "next_site_eV": 2.37, "neighbours_there_Å": "O 1.82, O 2.08, O 2.13, O 2.15, O 2.18, O 2.69", "guest_moves_Å": 2.3, "film's_largest_move_Å": 3.9, "lesser_sites_passed": 3}, {"top_eV": 3.31, "neighbours_at_the_top_Å": "O 2.02, O 2.03, O 2.06, O 2.12, O 2.13, O 2.84", "next_site_eV": 1.03, "neighbours_there_Å": "O 2.00, O 2.07, O 2.09, O 2.12, O 2.14, O 2.31", "guest_moves_Å": 2.2, "film's_largest_move_Å": 3.2, "lesser_sites_passed": 2}, {"top_eV": 2.75, "neighbours_at_the_top_Å": "O 1.89, O 1.96, O 2.02, O 2.02", "next_site_eV": 0.21, "neighbours_there_Å": "O 1.98, O 2.02, O 2.02, O 2.05, O 2.21, O 2.40, O 2.43", "guest_moves_Å": 3.0, "film's_largest_move_Å": 3.3}, {"top_eV": 2.59, "top_is": "the highest point of a pull or a band, as no saddle converged", "neighbours_at_the_top_Å": "O 1.93, O 1.95, O 1.99, O 2.20, O 2.69, O 2.70, O 2.86", "next_site_eV": 1.59, "neighbours_there_Å": "O 1.86, O 1.94, O 1.96, O 2.03", "guest_moves_Å": 1.4, "film's_largest_move_Å": 1.8, "lesser_sites_passed": 1}], "film's_bonds_changed_at_the_end": {"broken": {"Mg–O": 11}, "made": {"Mg–O": 13}}, "lasting_change_in_the_film_eV": -2.17}}, "cell 2": {"search": "5 paths that a learned potential proposed, 312 pulls and 8 bands met 208 sites and 40 converged saddles, in 16,615 force calls, of which the last 4,954 gained little or nothing.", "barrier_eV": {"r²SCAN": 4.07, "r²SCAN+rVV10": 4.05, "PBEsol": 3.81, "HSE06": 4.18, "DD-PBE0": 4.48}, "r²SCAN": {"lowest_site": {"film's_bonds_changed": {"broken": {"Mg–O": 20}, "made": {"Mg–O": 18}}, "neighbours_Å": "O 1.99, O 2.06, O 2.07, O 2.09, O 2.13, O 2.24", "guest's_Bader_charge_e": 2.05, "cell's_moment_μB": 1.0, "guest's_Hirshfeld_moment_μB": 0.88, "highest_filled_level": {"over_the_film's_valence_edge_eV": 0.97, "share_on_the_guest": 0.82}, "lowest_empty_level": {"over_the_film's_valence_edge_eV": 2.15, "share_on_the_guest": 0.81}, "film's_strain_energy_eV": 5.75, "atoms_within_3.6_Å_of_the_guest_xyz": "O -0.20 -0.91 -1.76; O 0.93 1.68 -0.75; O 1.69 -0.96 0.71; O 0.37 1.05 1.77; O -0.59 -1.91 0.73; O -1.61 1.54 0.18; Si 0.93 -2.28 1.28; Mg -0.18 2.96 0.36; O -1.90 0.04 2.33; Mg 2.38 0.62 1.77; Si -2.75 0.86 1.11; Si 0.34 -0.11 -3.09; Si -0.62 0.86 3.04; Mg 0.02 -2.93 -1.33; Si 1.95 1.80 -1.99; O 1.91 0.35 -2.76; O -3.50 -0.22 0.16"}, "highest_top": {"distance_from_the_lowest_site_Å": 6.0, "film's_bonds_changed_since_then": {"broken": {"Mg–O": 10}, "made": {"Mg–O": 10}}, "neighbours_Å": "O 1.86, O 1.94, O 2.04, O 2.10, O 2.76", "guest's_Bader_charge_e": 1.98, "cell's_moment_μB": 1.0, "guest's_Hirshfeld_moment_μB": 0.89, "highest_filled_level": {"over_the_film's_valence_edge_eV": -0.75, "share_on_the_guest": 0.82}, "lowest_empty_level": {"over_the_film's_valence_edge_eV": 0.83, "share_on_the_guest": 0.8}, "film's_strain_energy_eV": 4.96, "atoms_within_3.6_Å_of_the_guest_xyz": "O 0.24 -0.16 -1.83; O 1.80 -0.64 0.34; O -0.52 1.09 1.65; O -0.28 -1.33 1.61; Si 1.33 -1.73 1.46; Si -1.38 -0.25 2.23; O -0.67 -2.62 -0.55; Mg 2.31 -0.63 -1.70; Si -1.07 0.03 -2.78; O -2.70 -0.12 1.31; O 0.69 2.77 -1.68; O -2.42 -0.68 -2.28; O 2.05 2.69 0.72; Mg -1.64 2.71 1.42; O -1.36 1.63 -2.84; O -1.33 3.26 -0.50"}, "hops": [{"top_eV": 4.03, "top_is": "the highest point of a pull or a band, as no saddle converged", "neighbours_at_the_top_Å": "O 1.87, O 1.90, O 2.11, O 2.15, Mg 2.46, O 2.59, O 2.86", "next_site_eV": 2.24, "neighbours_there_Å": "O 1.89, O 1.92, O 1.95, O 2.20, O 2.22", "guest_moves_Å": 4.3, "film's_largest_move_Å": 1.4, "lesser_sites_passed": 1}, {"top_eV": 2.92, "neighbours_at_the_top_Å": "O 1.85, O 1.93, O 2.14, O 2.30, O 2.32, O 2.70", "next_site_eV": 2.0, "neighbours_there_Å": "O 1.97, O 1.97, O 2.06, O 2.16, O 2.19, O 2.19", "guest_moves_Å": 1.9, "film's_largest_move_Å": 1.1}, {"top_eV": 4.07, "neighbours_at_the_top_Å": "O 1.86, O 1.94, O 2.04, O 2.10, O 2.76", "next_site_eV": 3.01, "neighbours_there_Å": "O 1.93, O 1.95, O 2.12, O 2.14, O 2.19, O 2.28", "guest_moves_Å": 2.5, "film's_largest_move_Å": 0.7}, {"top_eV": 3.47, "neighbours_at_the_top_Å": "O 1.91, O 1.96, O 2.02, O 2.11, O 2.17, O 2.54", "next_site_eV": 2.15, "neighbours_there_Å": "O 1.95, O 1.96, O 1.97, O 2.02, O 2.21", "guest_moves_Å": 2.6, "film's_largest_move_Å": 1.5, "lesser_sites_passed": 3}, {"top_eV": 3.08, "neighbours_at_the_top_Å": "O 1.92, O 1.95, O 2.00, O 2.00, O 2.38, O 2.43", "next_site_eV": 0.04, "neighbours_there_Å": "O 1.86, O 1.98, O 2.16, O 2.20, O 2.31, O 2.45", "guest_moves_Å": 3.0, "film's_largest_move_Å": 4.7, "lesser_sites_passed": 4}, {"top_eV": 3.82, "neighbours_at_the_top_Å": "O 1.91, O 1.99, O 1.99, O 2.12, O 2.71", "next_site_eV": 3.52, "neighbours_there_Å": "O 1.95, O 2.00, O 2.07, O 2.10, O 2.19", "guest_moves_Å": 3.4, "film's_largest_move_Å": 1.0, "lesser_sites_passed": 2}], "film's_bonds_changed_at_the_end": {"broken": {"Mg–O": 11}, "made": {"Mg–O": 11}}, "lasting_change_in_the_film_eV": 1.24}}}, "doubts": ["Some of these results are doubtful; see the notes after them."], "notes_on_the_results": {"doubts": ["In cell 2 the guest leaves the film damaged, so a lower way probably exists, which may be a collective one."]}, "run_times": ["further relaxations at one charge, in r²SCAN at the searches' cutoff, in our DFT code, 2 runs (111 atoms): 132 to 151 s each on one H100.", "a stretch of the search for hops, in r²SCAN at the searches' cutoff, in our DFT code, 4 runs (111 atoms): 912 to 2,705 s each on one H100.", "searches for saddles and their ends with a learned potential, and not DFT, 4 runs (111 atoms): 516 to 646 s each on one shared H100.", "saddles from proposed paths, in r²SCAN at the searches' cutoff, in our DFT code, 2 runs (111 atoms): 239 to 262 s each on one H100.", "single points in r²SCAN, with the search for lower states, in our DFT code, 8 runs (110 to 111 atoms): 140 to 794 s each on 8 vCPUs (AMD EPYC 9755).", "single points in r²SCAN, then r²SCAN+rVV10, then PBEsol, with the search for lower states, in our DFT code, 6 runs (111 atoms): 167 to 394 s each on 8 vCPUs (AMD EPYC 9755).", "single points in HSE06, then DD-PBE0, with the search for lower states, in our DFT code, 6 runs (111 atoms): 26 to 40 s each on one H100.", "relaxations of the film with the guest taken out, in r²SCAN at the searches' cutoff, in our DFT code, 2 runs (110 atoms): 335 to 477 s each on 4 vCPUs (AMD EPYC 9755)."]}